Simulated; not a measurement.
{"formula": "IrSi", "space_group": "Pnma", "property": "a calculation that gave no result", "of": {"calculation": "a search for hops in a learned potential", "settings": {"ion": "Ir", "by": "interstitial"}}, "method": {"name": "a search for hops in a learned potential, for the crystal as relaxed in r²SCAN", "program": "UPET 0.3.1, and the DFT code"}, "caution": "The crystal's structure or ground state is in some doubt; see the notes after the results.", "structure": {"cell": {"a": 5.542, "b": 3.25, "c": 6.272}, "sites": [["Ir", "4c", 0.0012, 0.25, 0.2053], ["Si", "4c", 0.1813, 0.25, 0.563]], "relaxed_in": "r²SCAN", "starting_structure": "a measured one from the Crystallography Open Database"}, "ground_state": {"method": "r²SCAN", "program": "dft", "energy_above_hull_meV_per_atom": 0, "magnetic_order": "none"}, "notes_on_the_results": {"notes": ["No barrier is given for interstitial Ir, since the search in the learned potential failed to reach the saddle of a hop that may decide the barrier, and a second search, in PET-OMat, gave no sound path either. So DFT had no sound path to calculate. The search ran in the learned potential PET-MAD, in a supercell of 64 atoms that repeats every 10.6 Å, with the crystal's lattice held. The interstitial and its saddles were then relaxed again in a cell of 256 atoms (16.7 Å), whose energies are given. The interstitial is at (0.19, 0.75, 0.41), with 4 Si at 2.25 to 2.31 Å and 6 Ir at 2.62 to 2.78 Å. Energies are counted from the interstitial's lowest form. The lowest hops are one of 3.25 Å along b, with its saddle at 1.57 eV; one in which 2 atoms move together, by 2.64 and 2.53 Å, at 1.94 eV; one of 2.78 Å, at 2.13 eV (2.68 in the smaller cell); one of 3.51 Å, at 2.30 eV; one in which 2 atoms move, but not in step, by 2.38 and 2.24 Å, at 2.34 eV. Of 19 candidate hops, 10 were followed to a saddle, and 2 of those proved to be several hops in a row. As the potential relaxes them, without DFT, the hops that it followed to a saddle cross the crystal along b at 1.57 eV, which is at best an upper limit. That figure doesn't count as a value. Halfway along, and roughly relaxed by the potential in the smaller cell, one hop whose saddle wasn't reached lies at 0.23 eV. The search broke down there, so that is no result. Its band had its highest image at 9.89 eV when given up, which is no result either. The search was then repeated with PET-OMat as the potential. As the potential relaxes them, without DFT, the hops that it followed to a saddle cross the crystal along b at 1.46 eV, which is at best an upper limit. That figure doesn't count as a value. Halfway along, and roughly relaxed by the potential in the smaller cell, one hop whose saddle wasn't reached lies at 0.68 eV. The search broke down there, so that is no result. Its band had its highest image at 55.29 eV when given up, which is no result either. Every barrier, place, length and energy here, but the perfect crystal's, comes from structures that the learned potential relaxed and DFT didn't. Fixed settings of the search for hops, unless a run says otherwise: BFGS relaxes the defect's forms to 0.015 eV/Å or for 150 steps, whichever comes first. Each hop is first relaxed halfway along, in up to 5 of the roomiest ways past the atoms in between. Only hops that may bear on a barrier, and a few more, get a band, by one of those ways. Another way gets one only if its middle lies below that band's top, so a lower way can be missed. A band starts with 5 to 9 images between its ends, and has springs of 1 eV/Å² and the improved tangent. FIRE moves it to 0.3 eV/Å or for 25 steps, and then, with its top image climbing and looser limits for the others, to 0.04 eV/Å or for 80 steps. A band that passes a resting place is split there. A top image that hasn't settled is then moved on its own, by BFGS. A hop is given up if its ends relax to other places, if over 0.12 eV/Å is left on its top image, or if an atom jumps over 2.2 Å between images. In a larger cell BFGS relaxes each form and saddle to 0.01 eV/Å or for 110 steps, with a saddle kept from moving along its band. Any band still running 120 minutes into the search is stopped, and so is any relaxation at 180 minutes. Within one search, any second potential only recalculates the energies, with no atom moved, and its figures aren't given here.", "The remaining notes are on the crystal's structure and ground state.", "Learned potentials relaxed some other structures of this formula and put them higher, and DFT didn't calculate them, so one may still be lower."]}, "run_times": {"this_calculation": ["The learned potential PET-MAD, relaxations and nudged elastic bands for an interstitial's hops, then single points of the smaller cell in PET-OMat (65 atoms, at least 10 paths, minima and saddles relaxed again with 257 atoms): 44 min on 16 vCPUs (Intel Xeon).", "The learned potential PET-OMat, relaxations and nudged elastic bands for an interstitial's hops, then single points of the smaller cell in PET-MAD (65 atoms, at least 10 paths, minima and saddles relaxed again with 257 atoms): 22 min on 16 vCPUs (Intel Xeon).", "Together these used 18 vCPU-hours."]}}